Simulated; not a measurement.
{"material": "Al₀.₁₈₇₅Ga₀.₈₁₂₅N/GaN on GaN(10−10)", "family": "junctions of wurtzite nitrides and oxides", "design": {"substrate": "GaN", "face": "10-10", "first": "Al0.1875Ga0.8125N", "second": "GaN"}, "junction": "Al₀.₁₈₇₅Ga₀.₈₁₂₅N/GaN on GaN(10−10)", "substrate": "GaN", "face": "10-10", "method": "VASP. Each layer is strained to the substrate's lattice and relaxed in r²SCAN+rVV10. Its band edges are HSE06's, plus the shift that spin–orbit coupling gives the valence edge in r²SCAN. A superlattice of the two, relaxed in r²SCAN, lines them up. An alloy's conduction edge is the centre of its lowest unfolded valley.", "check_against_measurements": {"summary": "Against ten measured wurtzite junctions, all with GaN or ZnO as one side, changes in the barrier for holes were worse than predicting none. That comes from ScAlN on GaN, which missed a second-hand value (Jin et al., 2020, as quoted by Lonergan et al., 2026) by 0.79 eV. Our DFT code gives the same barrier within 0.01, and the cause is unchecked. Scandium was left out of these rules after that was seen. The other nine missed by 0.07 on average, where their measured barriers average only 0.11 and none is over 0.25, so they miss the bar too. Of four barriers for electrons, two came out at about half the measured value, and one at over twice it. Larger barriers are unchecked, and the gaps weren't scored.", "properties": {"barrier for electrons": {"bar": "missed, with only four measured junctions against the six needed, which were 0.18 eV off on barriers that average 0.33", "least_change_taken_as_resolved": "0.35 eV"}, "barrier for holes": {"bar": "missed, with an error in a change of 0.25 eV, or 0.09 without one junction with scandium, where predicting no change has 0.17 and the bar is half of that", "least_change_taken_as_resolved": "0.35 eV"}}, "failed": {"barrier for holes, counting one junction with scandium, which was then left out of the family": "an error in a change of 0.25 eV, against a bar of 0.09 and 0.17 for predicting no change"}}, "limits": "The atoms are at rest and the interfaces abrupt. Each layer is taken as coherent and uniform, whether or not it could be grown so. This method's gaps are mostly too small, by up to about 0.3 eV in cubic III–V compounds, 0.5 in cubic II–VI ones and 0.9 in ZnO, so it can close a narrow gap that is really open. An alloy's small cell can split its top valence bands without any strain, which lifts its valence edge. The small cell also mixes the valleys, so the conduction edge can lie 0.3 eV above the cell's lowest level, and is then uncertain by about 0.1.", "definition": "A barrier is the step in energy that a carrier meets in passing from the first layer into the second, as the mean of the superlattice's two interfaces. For electrons it is the second layer's conduction edge less the first's, and for holes the first layer's valence edge less the second's.", "barriers_eV": {"HSE06": {"electrons": -0.185, "holes": -0.094}, "HSE06 with spin–orbit coupling": {"electrons": -0.185, "holes": -0.096}}, "alignment_as_calculated": "of type I, with both carriers in the second layer, though its smaller barrier is near enough to zero for the method's error to change the type", "first_layer": {"material": "Al0.1875Ga0.8125N", "cell": "one special quasirandom structure of 32 atoms", "unstrained_a_by_Vegards_law_A": 3.167, "mean_strain_in_plane_percent": 0.62, "strain_along_growth_axis_percent": -0.4, "mean_tensile_stress_in_plane_GPa": 2.4, "mean_bond_lengths_A": {"Al–N": 1.901, "Ga–N": 1.951}, "band_gap_eV": {"HSE06": 3.503, "HSE06 with spin–orbit coupling": 3.503}, "HSE06_valleys_above_conduction_edge_eV": {"Γ": [0.0], "U": [1.94, 1.92, 1.94], "K": [2.7], "M": [2.94, 2.83, 2.94]}, "r2SCAN_splitting_of_top_two_valence_bands_by_strain_and_the_cells_low_symmetry_eV": 0.045, "structure_before_relaxing": {"cell_A": [[10.362, 0.0, 0.0], [0.0, 6.364, 0.0], [0.0, -3.182, 5.465]], "symbols": ["Al", "N", "Ga", "N", "Ga", "N", "Ga", "N", "Al", "N", "Ga", "N", "Ga", "N", "Al", "N", "Ga", "N", "Ga", "N", "Ga", "N", "Ga", "N", "Ga", "N", "Ga", "N", "Ga", "N", "Ga", "N"], "positions_A": [[1.295, 0.0, 1.822], [3.238, 0.0, 1.822], [3.886, 1.591, 0.911], [0.648, 1.591, 0.911], [1.295, -1.591, 4.554], [3.238, -1.591, 4.554], [3.886, 0.0, 3.643], [0.648, 0.0, 3.643], [1.295, 3.182, 1.822], [3.238, 3.182, 1.822], [3.886, 4.773, 0.911], [0.648, 4.773, 0.911], [1.295, 1.591, 4.554], [3.238, 1.591, 4.554], [3.886, 3.182, 3.643], [0.648, 3.182, 3.643], [6.476, 0.0, 1.822], [8.419, 0.0, 1.822], [9.067, 1.591, 0.911], [5.829, 1.591, 0.911], [6.476, -1.591, 4.554], [8.419, -1.591, 4.554], [9.067, 0.0, 3.643], [5.829, 0.0, 3.643], [6.476, 3.182, 1.822], [8.419, 3.182, 1.822], [9.067, 4.773, 0.911], [5.829, 4.773, 0.911], [6.476, 1.591, 4.554], [8.419, 1.591, 4.554], [9.067, 3.182, 3.643], [5.829, 3.182, 3.643]]}, "structure_after_relaxing": {"cell_A": [[10.362, 0.0, 0.0], [0.0, 6.364, 0.0], [0.0, -3.182, 5.463]], "symbols": ["Al", "N", "Ga", "N", "Ga", "N", "Ga", "N", "Al", "N", "Ga", "N", "Ga", "N", "Al", "N", "Ga", "N", "Ga", "N", "Ga", "N", "Ga", "N", "Ga", "N", "Ga", "N", "Ga", "N", "Ga", "N"], "positions_A": [[1.288, -0.0, 1.819], [3.183, -0.0, 1.817], [3.862, 1.591, 0.918], [0.695, 1.594, 0.954], [1.302, -1.594, 4.55], [3.261, -1.626, 4.528], [3.874, 0.0, 3.638], [0.672, 0.0, 3.609], [1.299, 3.182, 1.821], [3.204, 3.182, 1.857], [3.862, 4.773, 0.918], [0.695, 4.77, 0.954], [1.302, 1.594, 4.55], [3.261, 1.626, 4.528], [3.868, 3.182, 3.636], [0.668, 3.182, 3.606], [6.475, 0.0, 1.818], [8.43, -0.0, 1.813], [9.086, 1.593, 0.915], [5.82, 1.591, 0.918], [6.463, -1.598, 4.55], [8.427, -1.593, 4.551], [9.073, -0.0, 3.644], [5.83, 0.0, 3.645], [6.465, 3.182, 1.825], [8.421, 3.182, 1.816], [9.086, 4.771, 0.915], [5.82, 4.773, 0.918], [6.463, 1.598, 4.55], [8.427, 1.593, 4.551], [9.076, 3.182, 3.641], [5.772, 3.182, 3.644]]}}, "second_layer": {"material": "GaN", "cell": "four atoms", "unstrained_a_by_Vegards_law_A": 3.182, "mean_strain_in_plane_percent": 0.0, "strain_along_growth_axis_percent": -0.0, "mean_tensile_stress_in_plane_GPa": 0.0, "mean_bond_lengths_A": {"Ga–N": 1.947}, "band_gap_eV": {"HSE06": 3.224, "HSE06 with spin–orbit coupling": 3.222}, "HSE06_valleys_above_conduction_edge_eV": {"Γ": [-0.0], "U": [2.18, 2.18, 2.18], "K": [3.11], "M": [3.15, 3.15, 3.15]}, "r2SCAN_splitting_of_top_two_valence_bands_eV": 0.004, "structure_before_relaxing": {"cell_A": [[5.181, 0.0, 0.0], [0.0, 3.182, 0.0], [0.0, -1.591, 2.756]], "symbols": ["Ga", "N", "Ga", "N"], "positions_A": [[1.295, 0.0, 1.837], [3.238, 0.0, 1.837], [3.886, 1.591, 0.919], [0.648, 1.591, 0.919]]}, "structure_after_relaxing": {"cell_A": [[5.181, 0.0, 0.0], [0.0, 3.182, 0.0], [0.0, -1.591, 2.756]], "symbols": ["Ga", "N", "Ga", "N"], "positions_A": [[1.291, 0.0, 1.837], [3.243, 0.0, 1.837], [3.881, 1.591, 0.919], [0.652, 1.591, 0.919]]}}, "superlattice_before_relaxing": {"cell_A": [[10.362, 0.0, 0.0], [0.0, 6.364, 0.0], [0.0, 0.0, 21.949]], "symbols": ["Al", "N", "Ga", "N", "Ga", "N", "Ga", "N", "Al", "N", "Ga", "N", "Ga", "N", "Al", "N", "Ga", "N", "Ga", "N", "Ga", "N", "Ga", "N", "Ga", "N", "Ga", "N", "Ga", "N", "Ga", "N", "Al", "N", "Ga", "N", "Ga", "N", "Ga", "N", "Al", "N", "Ga", "N", "Ga", "N", "Al", "N", "Ga", "N", "Ga", "N", "Ga", "N", "Ga", "N", "Ga", "N", "Ga", "N", "Ga", "N", "Ga", "N", "Ga", "N", "Ga", "N", "Ga", "N", "Ga", "N", "Ga", "N", "Ga", "N", "Ga", "N", "Ga", "N", "Ga", "N", "Ga", "N", "Ga", "N", "Ga", "N", "Ga", "N", "Ga", "N", "Ga", "N", "Ga", "N", "Ga", "N", "Ga", "N", "Ga", "N", "Ga", "N", "Ga", "N", "Ga", "N", "Ga", "N", "Ga", "N", "Ga", "N", "Ga", "N", "Ga", "N", "Ga", "N", "Ga", "N", "Ga", "N", "Ga", "N", "Ga", "N"], "positions_A": [[1.288, -0.0, 1.819], [3.183, 6.364, 1.817], [3.862, 1.591, 0.918], [0.695, 1.594, 0.954], [1.302, 4.77, 4.55], [3.261, 4.738, 4.528], [3.874, 0.0, 3.638], [0.672, 0.0, 3.609], [1.299, 3.182, 1.821], [3.204, 3.182, 1.857], [3.862, 4.773, 0.918], [0.695, 4.77, 0.954], [1.302, 1.594, 4.55], [3.261, 1.626, 4.528], [3.868, 3.182, 3.636], [0.668, 3.182, 3.606], [6.475, -0.0, 1.818], [8.43, -0.0, 1.813], [9.086, 1.593, 0.915], [5.82, 1.591, 0.918], [6.463, 4.766, 4.55], [8.427, 4.771, 4.551], [9.073, 6.364, 3.644], [5.83, 0.0, 3.645], [6.465, 3.182, 1.825], [8.421, 3.182, 1.816], [9.086, 4.771, 0.915], [5.82, 4.773, 0.918], [6.463, 1.598, 4.55], [8.427, 1.593, 4.551], [9.076, 3.182, 3.641], [5.772, 3.182, 3.644], [1.288, 3.182, 7.282], [3.183, 3.182, 7.28], [3.862, 4.773, 6.381], [0.695, 4.776, 6.417], [1.302, 1.588, 10.013], [3.261, 1.556, 9.991], [3.874, 3.182, 9.101], [0.672, 3.182, 9.073], [1.299, -0.0, 7.284], [3.204, 0.0, 7.32], [3.862, 1.591, 6.381], [0.695, 1.588, 6.417], [1.302, 4.776, 10.013], [3.261, 4.808, 9.991], [3.868, 0.0, 9.099], [0.668, 0.0, 9.069], [6.475, 3.182, 7.281], [8.43, 3.182, 7.277], [9.086, 4.775, 6.378], [5.82, 4.773, 6.381], [6.463, 1.584, 10.013], [8.427, 1.589, 10.014], [9.073, 3.182, 9.107], [5.83, 3.182, 9.108], [6.465, 0.0, 7.288], [8.421, 0.0, 7.279], [9.086, 1.589, 6.378], [5.82, 1.591, 6.381], [6.463, 4.78, 10.013], [8.427, 4.775, 10.014], [9.076, 6.364, 9.105], [5.772, -0.0, 9.107], [1.291, 0.0, 12.764], [3.243, -0.0, 12.764], [3.881, 1.591, 11.845], [0.652, 1.591, 11.845], [1.291, 4.773, 15.519], [3.243, 4.773, 15.519], [3.881, 6.364, 14.601], [0.652, 0.0, 14.601], [1.291, 3.182, 18.275], [3.243, 3.182, 18.275], [3.881, 4.773, 17.356], [0.652, 4.773, 17.356], [1.291, 1.591, 21.031], [3.243, 1.591, 21.031], [3.881, 3.182, 20.112], [0.652, 3.182, 20.112], [1.291, 3.182, 12.764], [3.243, 3.182, 12.764], [3.881, 4.773, 11.845], [0.652, 4.773, 11.845], [1.291, 1.591, 15.519], [3.243, 1.591, 15.519], [3.881, 3.182, 14.601], [0.652, 3.182, 14.601], [1.291, 0.0, 18.275], [3.243, -0.0, 18.275], [3.881, 1.591, 17.356], [0.652, 1.591, 17.356], [1.291, 4.773, 21.031], [3.243, 4.773, 21.031], [3.881, 6.364, 20.112], [0.652, -0.0, 20.112], [6.472, 0.0, 12.764], [8.424, -0.0, 12.764], [9.062, 1.591, 11.845], [5.833, 1.591, 11.845], [6.472, 4.773, 15.519], [8.424, 4.773, 15.519], [9.062, 6.364, 14.601], [5.833, 0.0, 14.601], [6.472, 3.182, 18.275], [8.424, 3.182, 18.275], [9.062, 4.773, 17.356], [5.833, 4.773, 17.356], [6.472, 1.591, 21.031], [8.424, 1.591, 21.031], [9.062, 3.182, 20.112], [5.833, 3.182, 20.112], [6.472, 3.182, 12.764], [8.424, 3.182, 12.764], [9.062, 4.773, 11.845], [5.833, 4.773, 11.845], [6.472, 1.591, 15.519], [8.424, 1.591, 15.519], [9.062, 3.182, 14.601], [5.833, 3.182, 14.601], [6.472, 0.0, 18.275], [8.424, -0.0, 18.275], [9.062, 1.591, 17.356], [5.833, 1.591, 17.356], [6.472, 4.773, 21.031], [8.424, 4.773, 21.031], [9.062, 6.364, 20.112], [5.833, -0.0, 20.112]]}, "superlattice_after_relaxing": {"cell_A": [[10.362, 0.0, 0.0], [0.0, 6.364, 0.0], [0.0, 0.0, 21.949]], "symbols": ["Al", "N", "Ga", "N", "Ga", "N", "Ga", "N", "Al", "N", "Ga", "N", "Ga", "N", "Al", "N", "Ga", "N", "Ga", "N", "Ga", "N", "Ga", "N", "Ga", "N", "Ga", "N", "Ga", "N", "Ga", "N", "Al", "N", "Ga", "N", "Ga", "N", "Ga", "N", "Al", "N", "Ga", "N", "Ga", "N", "Al", "N", "Ga", "N", "Ga", "N", "Ga", "N", "Ga", "N", "Ga", "N", "Ga", "N", "Ga", "N", "Ga", "N", "Ga", "N", "Ga", "N", "Ga", "N", "Ga", "N", "Ga", "N", "Ga", "N", "Ga", "N", "Ga", "N", "Ga", "N", "Ga", "N", "Ga", "N", "Ga", "N", "Ga", "N", "Ga", "N", "Ga", "N", "Ga", "N", "Ga", "N", "Ga", "N", "Ga", "N", "Ga", "N", "Ga", "N", "Ga", "N", "Ga", "N", "Ga", "N", "Ga", "N", "Ga", "N", "Ga", "N", "Ga", "N", "Ga", "N", "Ga", "N", "Ga", "N", "Ga", "N"], "positions_A": [[1.286, 0.0, 1.822], [3.182, 6.364, 1.815], [3.861, 1.596, 0.924], [0.693, 1.594, 0.966], [1.3, 4.771, 4.548], [3.26, 4.739, 4.529], [3.873, 0.0, 3.637], [0.671, 0.0, 3.61], [1.297, 3.182, 1.829], [3.201, 3.182, 1.867], [3.861, 4.768, 0.924], [0.693, 4.77, 0.966], [1.3, 1.593, 4.548], [3.26, 1.625, 4.529], [3.868, 3.182, 3.64], [0.665, 3.182, 3.609], [6.473, 0.0, 1.81], [8.429, 0.0, 1.807], [9.086, 1.594, 0.91], [5.818, 1.591, 0.908], [6.462, 4.767, 4.548], [8.426, 4.771, 4.549], [9.072, 6.364, 3.64], [5.829, -0.0, 3.639], [6.462, 3.182, 1.821], [8.419, 3.182, 1.812], [9.086, 4.77, 0.91], [5.818, 4.773, 0.908], [6.462, 1.597, 4.548], [8.426, 1.593, 4.549], [9.073, 3.182, 3.639], [5.771, 3.182, 3.642], [1.285, 3.182, 7.274], [3.18, 3.182, 7.281], [3.86, 4.773, 6.383], [0.693, 4.775, 6.413], [1.299, 1.588, 9.995], [3.259, 1.553, 9.992], [3.87, 3.182, 9.103], [0.67, 3.182, 9.06], [1.296, 0.0, 7.277], [3.2, 0.0, 7.319], [3.86, 1.591, 6.383], [0.693, 1.589, 6.413], [1.299, 4.776, 9.995], [3.259, 4.811, 9.992], [3.865, -0.0, 9.096], [0.664, -0.0, 9.055], [6.473, 3.182, 7.282], [8.429, 3.182, 7.278], [9.084, 4.775, 6.377], [5.818, 4.773, 6.381], [6.46, 1.584, 10.016], [8.42, 1.588, 10.017], [9.072, 3.182, 9.11], [5.826, 3.182, 9.111], [6.463, -0.0, 7.289], [8.419, 0.0, 7.28], [9.084, 1.589, 6.377], [5.818, 1.591, 6.381], [6.46, 4.78, 10.016], [8.42, 4.776, 10.017], [9.073, 6.364, 9.106], [5.768, -0.0, 9.109], [1.292, -0.0, 12.76], [3.243, -0.0, 12.766], [3.882, 1.586, 11.84], [0.656, 1.59, 11.834], [1.293, 4.773, 15.521], [3.245, 4.772, 15.518], [3.883, 6.364, 14.601], [0.654, -0.0, 14.6], [1.293, 3.182, 18.283], [3.244, 3.182, 18.274], [3.882, 4.773, 17.356], [0.655, 4.773, 17.361], [1.293, 1.592, 21.049], [3.244, 1.594, 21.029], [3.885, 3.182, 20.11], [0.654, 3.182, 20.125], [1.292, 3.182, 12.757], [3.244, 3.182, 12.754], [3.882, 4.778, 11.84], [0.656, 4.774, 11.834], [1.293, 1.591, 15.521], [3.245, 1.592, 15.518], [3.882, 3.182, 14.596], [0.656, 3.182, 14.598], [1.293, -0.0, 18.284], [3.245, -0.0, 18.277], [3.882, 1.591, 17.356], [0.655, 1.591, 17.361], [1.293, 4.772, 21.049], [3.244, 4.77, 21.029], [3.884, 6.364, 20.115], [0.655, -0.0, 20.126], [6.474, -0.0, 12.771], [8.426, -0.0, 12.769], [9.063, 1.59, 11.85], [5.834, 1.59, 11.855], [6.473, 4.772, 15.521], [8.426, 4.773, 15.521], [9.064, 6.364, 14.604], [5.835, -0.0, 14.606], [6.474, 3.182, 18.273], [8.426, 3.182, 18.273], [9.065, 4.773, 17.357], [5.834, 4.773, 17.357], [6.473, 1.592, 21.028], [8.43, 1.591, 21.028], [9.064, 3.182, 20.109], [5.837, 3.182, 20.108], [6.473, 3.182, 12.768], [8.426, 3.182, 12.767], [9.063, 4.774, 11.85], [5.834, 4.774, 11.855], [6.473, 1.591, 15.521], [8.426, 1.591, 15.521], [9.065, 3.182, 14.603], [5.834, 3.182, 14.603], [6.473, -0.0, 18.274], [8.426, 0.0, 18.274], [9.065, 1.591, 17.357], [5.834, 1.591, 17.357], [6.473, 4.772, 21.028], [8.43, 4.773, 21.028], [9.064, 6.364, 20.11], [5.837, -0.0, 20.11]]}, "run_times": ["r²SCAN+rVV10 relaxation of a strained layer in VASP, 2 runs (4 to 32 atoms): 87 to 916 s each on 16 vCPUs (AMD EPYC, Intel Xeon).", "r²SCAN and HSE06 levels of a strained layer in VASP, 2 runs (4 to 32 atoms): 257 to 2,314 s each on 16 vCPUs (AMD EPYC, Intel Xeon).", "r²SCAN levels of a strained layer, without and with spin–orbit coupling, in VASP, 2 runs (4 to 32 atoms): 47 to 797 s each on 16 vCPUs (AMD EPYC, Intel Xeon).", "r²SCAN relaxation of the superlattice in VASP (128 atoms): 1,564 s on 60 vCPUs (Intel Xeon)."]}